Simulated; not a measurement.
{"material": "amorphous SiO₂/largely crystalline HfO₂ with an oxide layer of 50% Mg and 50% Th", "family": "dipole layers between amorphous silica and largely crystalline hafnia", "design": {"dopant": "Th", "codopant": "Mg", "share": 50}, "added_cations_1e14_per_cm2": {"Mg": 3.63, "Th": 3.63}, "method": "Learned potentials made this structure. NEP89 quenched the two films, and PET-MAD relaxed them, and then, with every mass set to 25 u, melted the middle of the stack at 5000 K, held it at 3200 K for 4.5 ps, cooled it to 1400 K in 9 ps and then to 100 K, and relaxed it. r²SCAN at 500 eV (PAW, Γ point, dipole correction) then relaxed it for up to 12 steps, towards 0.12 eV/Å. Atoms tagged 0 stayed where the potentials put them, and those tagged 2 moved as one body. The undoped stacks' and crystalline oxides' values were calculated beforehand in the DFT code, with the same PAW files. A threshold shift is the vacuum step of a blank, which is the same stack with a layer of HfO₂, less this stack's.", "check_against_measurements": "This method missed its check: for six elements, differences between mean shifts were 0.32 V off, where 0.25 was allowed and predicting no change gives 0.44. That supports a large change's direction, and not its size. The other quantities are unchecked. No measured shift was compared for Th.", "limits": "There is no silicon channel, gate metal or fixed charge, and the layer was put at the interface by hand. The potentials have no explicit long-range electrostatics. PET-MAD's energies favour large dipoles more than r²SCAN's do, so it probably exaggerates differences between layers. The slab's free faces can set its gap. The melt's height is fixed by an assumed volume for each oxide, which the added thickness mostly repeats.", "note": "This is one small glass. Its step scatters from glass to glass by 0.6 to 1.2 V, depending on the layer, so only the mean of many is a prediction. A state's shares are as the DFT code divides it among the atoms, and another division would give other shares.", "zero_of_the_shifts": "The blank only adds HfO₂ to HfO₂, which should shift nothing, yet its vacuum step lies 0.26 ± 0.05 V from that of the stack with no layer, for an unknown cause. So the zero of these shifts is unsure by about that much, and those from the blank were mostly more negative than the measured ones.", "threshold_shift_of_all_cells_V": {"mean": -0.279, "standard_error": 0.066, "cells": 128, "mean_from_the_stack_with_no_layer": -0.014}, "r2SCAN": {"vacuum_step_hafnia_less_silica_eV": -1.613, "slab_gap_eV": 3.897, "highest_filled_state_shares": {"Si": 0.01, "O": 0.84, "Hf": 0.01, "Mg": 0.01, "Th": 0.13}, "lowest_empty_state_shares": {"Si": 0.0, "O": 0.39, "Hf": 0.61, "Mg": 0.0, "Th": 0.0}, "threshold_shift_V": 0.069, "largest_force_left_eV_per_angstrom": 0.478, "dopants": {"Mg": {"effective_coordination_number": 3.94, "oxygen_bond_angstrom": 2.018, "share_of_its_oxygens_on_Si": 0.85, "share_of_its_oxygens_on_Hf": 0.08}, "Th": {"effective_coordination_number": 4.87, "oxygen_bond_angstrom": 2.287, "share_of_its_oxygens_on_Si": 0.45, "share_of_its_oxygens_on_Hf": 0.5}}, "Si_O_Si_bridges": 39, "oxygens_on_one_Si": 18, "O_O_bonds": 0}, "structure_from_the_learned_potentials": {"cell_angstrom": [10.5, 10.5, 29.0], "elements": "Si O Si Si Si O O O O Si O O Si O O O O O Si O O Si O O Si Si O Si O Si O O O O Si O O Si O Si O O O Si Si O Si Si Si O Si O O O Si O O O O O O O O Si O O O O O Si O O Hf O Hf O O O O O O Hf O O O Hf Hf O Hf O O Hf Hf Hf O O Hf O Hf O O Hf Hf Hf O Hf O O O Hf O O Hf Hf Hf O O O O O O Hf O O Hf O O O O O O O O O O Hf O O Hf Hf O O O O Mg Mg Th O O O O Mg O Th O O O Th O O Mg Th O O", "tags": "00001001110001000001110011011001110110111000011011000011100110111100100022121212221221212222211121112112212222112212212112211122222111111211111111111111111111111111", "positions_angstrom": [[8.664, 9.329, 6.348], [10.185, 8.838, 6.287], [7.684, 6.596, 6.201], [7.259, 2.282, 8.626], [3.596, 5.591, 15.351], [2.057, 10.131, 6.269], [5.978, 1.662, 7.833], [1.785, 6.551, 11.557], [1.253, 8.121, 15.513], [2.772, 2.354, 9.194], [9.453, 3.037, 5.354], [3.985, 9.291, 7.744], [4.941, 5.082, 6.374], [10.023, 10.313, 10.088], [10.035, 4.465, 7.603], [1.264, 8.725, 8.332], [8.048, 9.364, 7.868], [1.68, 3.224, 8.4], [7.469, 8.053, 8.667], [3.872, 0.487, 12.377], [3.497, 7.458, 9.756], [2.753, 1.676, 12.189], [6.226, 5.941, 5.858], [8.746, 0.332, 5.737], [5.231, 4.37, 9.344], [2.676, 7.852, 11.113], [8.416, 2.32, 7.511], [4.657, 9.64, 11.926], [4.11, 3.207, 9.405], [5.539, 1.998, 6.287], [4.389, 0.881, 6.017], [9.542, 5.892, 11.921], [10.334, 7.673, 10.173], [7.825, 1.34, 9.79], [3.386, 0.126, 7.058], [2.308, 1.885, 10.662], [0.505, 4.995, 10.031], [2.026, 5.938, 6.221], [8.349, 0.648, 12.173], [5.861, 10.209, 16.311], [6.738, 3.714, 9.23], [6.88, 1.986, 5.364], [7.811, 8.13, 5.599], [4.512, 8.522, 9.045], [0.859, 4.606, 8.517], [5.89, 9.289, 12.869], [7.887, 1.902, 13.254], [1.22, 8.806, 6.711], [0.224, 6.313, 10.944], [5.152, 5.017, 10.844], [9.922, 4.499, 5.974], [8.8, 5.603, 5.578], [1.813, 5.718, 7.822], [5.887, 7.891, 8.526], [9.134, 1.094, 10.746], [10.003, 2.376, 11.014], [5.877, 9.92, 17.945], [4.932, 5.23, 7.977], [3.539, 5.602, 5.755], [1.779, 9.171, 10.828], [1.496, 1.369, 13.145], [0.9, 5.006, 5.458], [4.821, 9.576, 10.305], [0.537, 9.091, 9.764], [7.749, 8.098, 10.246], [4.132, 7.07, 15.841], [4.967, 3.49, 6.063], [1.839, 7.519, 5.968], [9.274, 7.388, 17.399], [8.409, 1.913, 5.94], [7.998, 6.759, 7.815], [3.024, 1.074, 8.302], [6.285, 5.195, 22.12], [7.396, 3.445, 21.83], [0.513, 2.31, 14.564], [10.118, 10.443, 21.632], [8.45, 0.039, 17.923], [7.727, 1.696, 23.644], [6.128, 3.596, 17.955], [4.918, 1.693, 23.596], [10.117, 3.438, 21.628], [3.62, 10.442, 23.219], [3.812, 5.484, 19.016], [2.148, 10.442, 21.827], [7.398, 10.447, 21.83], [9.926, 10.391, 19.469], [1.033, 1.692, 22.109], [8.933, 5.309, 19.238], [1.035, 8.692, 22.112], [2.476, 8.694, 23.642], [2.475, 1.695, 23.635], [8.872, 3.443, 23.217], [1.034, 5.191, 22.11], [4.682, 10.16, 19.541], [5.774, 1.644, 19.78], [2.006, 1.95, 15.944], [6.285, 8.697, 22.118], [0.348, 4.089, 13.881], [7.316, 1.704, 18.27], [3.743, 8.374, 19.026], [4.869, 10.445, 21.636], [5.149, 6.949, 19.507], [4.863, 3.639, 19.472], [8.872, 10.445, 23.219], [7.729, 5.194, 23.646], [1.788, 1.662, 17.99], [10.17, 1.694, 23.588], [4.919, 5.194, 23.595], [2.147, 6.942, 21.828], [6.282, 1.696, 22.119], [6.97, 9.13, 15.873], [8.496, 5.247, 16.001], [3.621, 6.942, 23.22], [3.618, 3.442, 23.219], [7.734, 8.589, 17.785], [10.115, 6.942, 21.628], [4.918, 8.692, 23.592], [6.081, 8.7, 20.076], [2.476, 5.192, 23.641], [8.801, 8.615, 19.569], [1.262, 6.87, 18.039], [8.874, 6.943, 23.22], [7.728, 8.699, 23.646], [0.789, 1.695, 19.881], [9.861, 3.403, 19.485], [6.113, 5.179, 20.064], [4.867, 6.943, 21.635], [10.17, 5.191, 23.585], [4.867, 3.443, 21.637], [2.148, 3.444, 21.824], [10.17, 8.688, 23.588], [6.251, 1.322, 16.413], [0.721, 10.425, 17.836], [9.095, 1.81, 14.359], [3.138, 3.121, 18.609], [2.029, 4.964, 18.22], [3.324, 0.398, 18.303], [7.397, 6.946, 21.836], [10.204, 7.081, 19.402], [7.628, 5.059, 17.71], [8.71, 1.673, 19.841], [0.871, 5.13, 19.956], [3.627, 5.834, 13.73], [8.571, 3.174, 17.854], [3.568, 4.828, 12.135], [4.913, 7.438, 13.869], [4.538, 2.12, 14.941], [9.311, 7.738, 14.051], [6.365, 1.735, 13.785], [0.649, 3.469, 17.888], [7.884, 3.396, 12.55], [6.756, 4.912, 12.089], [6.541, 6.875, 18.018], [2.472, 8.749, 17.068], [6.542, 6.611, 12.97], [4.387, 10.228, 15.634], [4.488, 4.205, 15.554], [10.318, 6.404, 15.426], [0.776, 8.751, 20.012], [3.697, 8.294, 12.297], [9.757, 3.912, 12.168], [7.95, 8.214, 12.485], [3.515, 2.985, 12.801], [2.182, 5.263, 16.138]]}, "structure_after_r2SCAN": {"cell_angstrom": [10.5, 10.5, 29.0], "elements": "Si O Si Si Si O O O O Si O O Si O O O O O Si O O Si O O Si Si O Si O Si O O O O Si O O Si O Si O O O Si Si O Si Si Si O Si O O O Si O O O O O O O O Si O O O O O Si O O Hf O Hf O O O O O O Hf O O O Hf Hf O Hf O O Hf Hf Hf O O Hf O Hf O O Hf Hf Hf O Hf O O O Hf O O Hf Hf Hf O O O O O O Hf O O Hf O O O O O O O O O O Hf O O Hf Hf O O O O Mg Mg Th O O O O Mg O Th O O O Th O O Mg Th O O", "tags": "00001001110001000001110011011001110110111000011011000011100110111100100022121212221221212222211121112112212222112212212112211122222111111211111111111111111111111111", "positions_angstrom": [[8.664, 9.329, 6.348], [10.185, 8.838, 6.287], [7.684, 6.596, 6.201], [7.259, 2.282, 8.626], [4.003, 5.247, 14.869], [2.057, 10.131, 6.269], [5.978, 1.662, 7.833], [1.687, 6.665, 11.655], [1.83, 7.544, 14.758], [2.81, 2.385, 9.183], [9.453, 3.037, 5.354], [3.985, 9.291, 7.744], [4.941, 5.082, 6.374], [9.993, 10.251, 9.931], [10.035, 4.465, 7.603], [1.264, 8.725, 8.332], [8.048, 9.364, 7.868], [1.68, 3.224, 8.4], [7.469, 8.053, 8.667], [3.812, 0.48, 12.404], [3.493, 7.462, 9.787], [2.661, 1.643, 12.164], [6.226, 5.941, 5.858], [8.746, 0.332, 5.737], [5.343, 4.414, 9.325], [2.67, 7.873, 11.15], [8.416, 2.32, 7.511], [4.647, 9.711, 11.829], [4.115, 3.322, 9.539], [5.539, 1.998, 6.287], [4.389, 0.881, 6.017], [9.559, 5.761, 11.875], [10.316, 7.637, 10.098], [7.736, 1.271, 9.771], [3.386, 0.126, 7.058], [2.332, 1.866, 10.617], [0.58, 5.012, 10.05], [2.026, 5.938, 6.221], [8.668, 0.736, 12.05], [6.144, 9.525, 15.557], [6.816, 3.749, 9.1], [6.88, 1.986, 5.364], [7.811, 8.13, 5.599], [4.512, 8.522, 9.045], [0.859, 4.606, 8.517], [5.997, 9.545, 12.617], [8.173, 2.009, 13.061], [1.22, 8.806, 6.711], [0.219, 6.345, 10.94], [5.516, 5.08, 10.782], [9.922, 4.499, 5.974], [8.8, 5.603, 5.578], [1.813, 5.718, 7.822], [5.887, 7.891, 8.526], [9.198, 1.091, 10.505], [10.074, 2.392, 10.401], [6.197, 9.076, 17.126], [4.932, 5.23, 7.977], [3.539, 5.602, 5.755], [1.75, 9.177, 10.831], [1.302, 1.372, 12.959], [0.9, 5.006, 5.458], [4.748, 9.666, 10.216], [0.542, 9.057, 9.741], [7.783, 8.094, 10.225], [4.414, 6.573, 15.735], [4.967, 3.49, 6.063], [1.839, 7.519, 5.968], [9.738, 6.938, 16.634], [8.409, 1.913, 5.94], [7.998, 6.759, 7.815], [3.024, 1.074, 8.302], [6.77, 4.589, 21.279], [7.882, 2.839, 20.989], [0.695, 2.403, 14.543], [10.603, 9.837, 20.791], [8.81, -0.547, 17.144], [8.212, 1.09, 22.803], [6.508, 2.968, 17.077], [5.404, 1.087, 22.755], [10.602, 2.832, 20.787], [4.106, 9.836, 22.378], [4.192, 4.854, 18.363], [2.634, 9.836, 20.986], [7.883, 9.842, 20.99], [10.334, 9.819, 18.663], [1.518, 1.086, 21.268], [9.369, 4.745, 18.388], [1.52, 8.087, 21.271], [2.962, 8.088, 22.801], [2.961, 1.089, 22.794], [9.358, 2.837, 22.376], [1.52, 4.585, 21.269], [5.137, 9.532, 18.756], [6.256, 1.046, 18.959], [2.561, 1.47, 15.287], [6.771, 8.091, 21.277], [0.626, 3.986, 13.459], [7.752, 1.151, 17.44], [4.124, 7.809, 18.476], [5.354, 9.84, 20.795], [5.547, 6.354, 18.653], [5.315, 3.046, 18.657], [9.357, 9.839, 22.378], [8.214, 4.588, 22.805], [2.257, 1.064, 17.247], [10.656, 1.088, 22.748], [5.404, 4.588, 22.754], [2.632, 6.337, 20.987], [6.768, 1.09, 21.278], [7.387, 8.641, 15.033], [8.85, 4.819, 15.221], [4.106, 6.336, 22.379], [4.104, 2.837, 22.378], [8.12, 8.015, 17.092], [10.601, 6.336, 20.787], [5.404, 8.086, 22.751], [6.588, 8.071, 19.236], [2.961, 4.586, 22.8], [9.226, 8.051, 18.818], [1.687, 6.243, 17.31], [9.36, 6.337, 22.379], [8.214, 8.093, 22.805], [1.246, 1.169, 19.082], [10.288, 2.847, 18.649], [6.578, 4.575, 19.202], [5.353, 6.337, 20.794], [10.656, 4.585, 22.744], [5.353, 2.837, 20.796], [2.633, 2.838, 20.983], [10.656, 8.082, 22.747], [6.442, 0.618, 15.802], [1.082, 9.92, 17.046], [9.287, 1.884, 14.264], [3.624, 2.538, 17.708], [2.464, 4.37, 17.436], [3.78, -0.19, 17.544], [7.882, 6.34, 20.994], [10.61, 6.495, 18.576], [8.006, 4.485, 16.876], [9.154, 1.114, 19.014], [1.283, 4.437, 19.128], [3.968, 5.789, 13.348], [8.988, 2.624, 17.036], [4.064, 4.536, 11.945], [5.061, 7.488, 13.723], [4.803, 1.89, 14.616], [9.782, 7.899, 13.518], [6.626, 1.829, 13.449], [1.019, 2.846, 16.928], [8.239, 3.437, 12.293], [7.348, 5.197, 11.989], [6.979, 6.276, 17.206], [2.805, 8.178, 16.484], [6.77, 6.824, 12.865], [4.691, 9.228, 14.929], [5.079, 4.016, 14.947], [10.596, 6.192, 14.498], [1.222, 8.182, 19.149], [3.764, 8.346, 12.253], [10.1, 3.76, 11.725], [8.037, 8.548, 12.451], [3.518, 2.898, 12.765], [2.584, 4.591, 15.419]]}, "run_times": ["melt and quench of 2 cells with the learned potential PET-MAD, 64 runs (164 atoms): 2,047 to 6,307 s each on 4 vCPUs (AMD EPYC, Intel Xeon).", "r²SCAN relaxation, 128 runs (164 atoms): 174 to 1,179 s each on 16 vCPUs (AMD EPYC, Intel Xeon).", "HSE06 single point, 4 runs (164 atoms): 700 to 747 s each on 16 vCPUs (AMD EPYC)."]}